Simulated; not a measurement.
{"formula": "YAlTe3", "space_group": "Ama2", "property": "dielectric response", "method": {"name": "r²SCAN perturbation theory for the field, and r²SCAN+rVV10 finite displacements for the vibrations, at 0 K", "program": "dft", "known_error": "In our tests against measurements, in r²SCAN, electronic permittivities of main-group and closed-shell compounds were typically 4% too high (65 crystals), and static ones under 20 were 4% off (85, mostly measured at room temperature)."}, "notes": ["In our tests on crystals that have gaps under 1.5 eV and no Pb or Bi, the electronic permittivity was up to 40% off.", "The indices and the reflectance, at normal incidence, hold well below the gap and above the vibrations, and the polarisability is by Clausius and Mossotti's relation. A single permittivity is a mean over directions, and the single index and the reflectance follow from the mean electronic permittivity. The principal indices are listed lowest first, and the birefringence is their spread.", "Tensors have x along a and y in the plane of a and b, and a Born tensor is that of the atom at its site's listed position, with a row for each direction of the field. An element's sites are numbered in the structure's order.", "The listed frequencies are harmonic, at Γ and transverse, with each degenerate set given once. Stability away from Γ wasn't calculated.", "The values leave out spin–orbit coupling.", "The remaining notes are on the crystal's structure and ground state.", "The gap in r²SCAN+rVV10 is typically 20 to 30% too narrow, by our tests.", "With spin–orbit coupling a gap in r²SCAN+rVV10 is usually too narrow, so it needn't be nearer the real one than the gap without."], "caution": "Some of these results are doubtful; see the notes after them.", "values": {"static_permittivity": 10.3, "electronic_permittivity": 6.66, "ionic_permittivity": 3.67, "refractive_index": 2.58, "principal_refractive_indices": [2.316, 2.698, 2.708], "birefringence": 0.392, "reflectance_below_the_gap": 0.195, "electronic_polarisability_Å3_per_formula_unit": 28.2, "static_permittivity_tensor": [[12.4, 0, 0], [0, 6.59, 0], [0, 0, 12.0]], "electronic_permittivity_tensor": [[7.28, 0, 0], [0, 5.36, 0], [0, 0, 7.33]], "born_charges_e": [{"site": "Y", "mean": 3.48, "tensor": [[4.1, 0, 0], [0, 2.36, 0.71], [0, 0.01, 4.0]]}, {"site": "Al", "mean": 2.32, "tensor": [[2.65, 0, 0], [0, 1.3, 0.21], [0, -0.31, 3.03]]}, {"site": "Te1", "mean": -1.62, "tensor": [[-2.35, 0, 0], [0, -0.77, -0.15], [0, -0.28, -1.74]]}, {"site": "Te2", "mean": -2.12, "tensor": [[-2.0, 0, 0], [0, -2.08, -0.34], [0, -0.59, -2.29]]}, {"site": "Te3", "mean": -2.06, "tensor": [[-2.4, 0, 0], [0, -0.8, -0.38], [0, -0.68, -2.99]]}], "infrared_active_frequencies_cm-1": [34, 50, 53, 58, 60, 73, 82, 85, 109, 124, 126, 134, 139, 158, 160, 182, 184, 252, 292, 301, 336, 339], "permittivity_that_each_adds": [0.01, 0.04, 0.0, 0.0, 0.0, 0.07, 0.06, 0.06, 0.12, 0.21, 0.01, 0.0, 1.22, 0.11, 0.55, 0.29, 0.09, 0.44, 0.11, 0.0, 0.28, 0.0], "other_optical_frequencies_cm-1": [26, 62, 87, 140, 254], "highest_polar_longitudinal_frequency_cm-1": 357}, "structure": {"cell": {"a": 4.271, "b": 23.837, "c": 7.096}, "sites": [["Y", "4b", 0.25, 0.1685, 0], ["Al", "4b", 0.25, 0.3772, 0.0767], ["Te", "4b", 0.25, 0.0705, 0.7181], ["Te", "4b", 0.25, 0.2771, 0.24], ["Te", "4b", 0.25, 0.393, 0.7169]], "relaxed_in": "r²SCAN+rVV10", "starting_structure": "a calculated one from the Alexandria database"}, "ground_state": {"method": "r²SCAN+rVV10", "program": "dft", "energy_above_hull_meV_per_atom": 38, "magnetic_order": "none"}, "notes_on_the_results": {"notes": ["Light that passes straight through the layers has indices of 2.698 and 2.708, which differ by 0.010. The least direct gap is only 1.32 eV in r²SCAN+rVV10, whose gaps are usually too narrow, so the electronic permittivity and the figures that grow with it may be too large. In our tests r²SCAN's ε∞ was 7% above measurement in GaAs, but 29% in Cu₂O, whose band edge has d states.", "For a field straight across the layers the static permittivity is 6.59. Of the 3.67 that the ions add to the mean permittivity, 1.22 comes from the vibration at 139 cm⁻¹ (kinetic energy 71% Y and 29% Te), 0.55 from that at 160 cm⁻¹ (54% Te and 45% Y) and 0.44 from that at 252 cm⁻¹ (84% Al and 16% Te). The lowest vibration that adds 0.1 or more is at 109 cm⁻¹ (84% Te and 14% Y), and adds 0.12. The polar vibrations' mean frequency, weighted by what each adds and taken over inverse squares, is 148 cm⁻¹. That leaves out those under 73 cm⁻¹, which together add only 0.05.", "The lowest optical vibration's kinetic energy is 75% Te and 22% Y, and the highest one's 89% Al.", "In this method a strain lowers the structure's energy, so it is mechanically unstable, and these values are for it undistorted."]}, "run_times": {"this_property": ["r²SCAN+rVV10 finite-difference Γ-point phonons with their ground state (10 atoms, 60 k-points): 89 s on 16 vCPUs (AMD EPYC).", "r²SCAN DFPT permittivity and Born charges with their ground state (10 atoms, 60 k-points, 180-point k-mesh for the density and further k-points of its own for the field's response): 84 s on 16 vCPUs (AMD EPYC).", "Together these used 46 vCPU-minutes."]}}